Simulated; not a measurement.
{"formula": "Ca2PdGe3", "space_group": "P6/mmm", "property": "vacancy", "of": {"defect": "Ca vacancy", "site": ["Ca", "1a", 0, 0, 0], "charge": 0}, "method": {"name": "r²SCAN supercell, relaxed in a fixed cell", "program": "dft", "known_error": "In 25 pure metals the vacancy's energy was 0.3 eV from the measured one on average and up to 1.1 eV off; no alloy or metallic compound was checked, and of magnetic compounds only two oxides, whose O vacancies were 0.3 and 0.9 eV too high."}, "notes": ["It is in a supercell of 48 atoms that repeats every 9.5 Å.", "In the compound the chemical potential of Ca is at most its element's, and wherever it is lower, the vacancy costs less by as much.", "An element's sites are numbered in the order in which the structure lists them."], "values": {"formation_energy_with_its_atom_put_in_its_element_eV": 3.56, "the_same_with_no_atom_moved_eV": 3.58, "element_as": "fcc Ca (space group Fm-3m)", "change_of_net_moment_muB": 0.0}, "structure": {"cell": {"a": 8.489, "c": 4.2}, "sites": [["Ca", "1a", 0, 0, 0], ["Ca", "3f", 0.5, 0, 0], ["Pd", "2d", "1/3", "2/3", 0.5], ["Ge", "6m", 0.1665, 0.333, 0.5]], "relaxed_in": "r²SCAN", "starting_structure": "a calculated one from the Open Quantum Materials Database"}, "ground_state": {"method": "r²SCAN", "program": "dft", "energy_above_hull_meV_per_atom": 0, "magnetic_order": "none"}, "notes_on_the_results": {"notes": ["Of the sites that DFT relaxed, the cheapest is Ca1.", "Relaxing moves the nearest atoms: 12 Ge by 0.02 Å inwards.", "A learned potential (PET-OMat) gave DFT its first guesses, and found no other low minimum by pushing the atoms around this vacancy. Also relaxed: Ca2, 0.04 eV higher (its largest move is Pd's 0.07 Å)."]}, "run_times": {"this_property": ["The learned potential PET-OMat, relaxations of a supercell with a vacancy (47 atoms, 2 defect positions): 43 s on 16 vCPUs (Intel Xeon).", "r²SCAN relaxation in a fixed cell, 3 runs (18 k-points, 4 steps): from 16 s (47 atoms) to 47 s (48 atoms) on 16 vCPUs, summing to 87 s.", "r²SCAN single point, 8 runs (47 atoms): from 16 s (18 k-points) to 3.1 min (128 k-points) on 16 vCPUs, summing to 7.1 min.", "r²SCAN single point, 2 runs (12 atoms): 25 s (72 k-points) and 74 s (512 k-points) on 4 vCPUs (Intel Xeon).", "Together these used 2.6 vCPU-hours.", "Its runs, timed or not, include those on the perfect crystal, but not any shared ones behind its element's energy."]}}